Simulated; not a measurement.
{"formula": "Y2CoCuGe4", "space_group": "Amm2", "property": "electric field gradients and quadrupole couplings", "method": {"name": "r²SCAN", "program": "dft", "known_error": "In our tests on 74 crystals, 83 quadrupole couplings of various elements lay typically 10% from the measured ones, and within 25% four times in five, though small ones can be far off."}, "notes": ["The gradients are for atoms at rest. Vzz is the tensor's principal value of largest size. A coupling is the size of eQVzz/h, for the isotope's tabulated quadrupole moment Q (Stone, IAEA, INDC(NDS)-0833, 2021). A site's number counts its element's sites in the structure's order.", "The remaining notes are on the crystal's structure and ground state.", "r²SCAN puts the magnetic metals Cr, Fe and Co too low in energy beside many of their compounds, so one that has been made can seem unstable, most of all where that element is among its competing phases."], "caution": "Some of these results are doubtful; see the notes after them.", "structure": {"cell": {"a": 4.151, "b": 4.116, "c": 16.775}, "sites": [["Y", "2a", 0, 0, 0], ["Y", "2b", 0.5, 0, 0.2176], ["Co", "2a", 0, 0, 0.7944], ["Cu", "2b", 0.5, 0, 0.44], ["Ge", "2a", 0, 0, 0.3597], ["Ge", "2a", 0, 0, 0.6595], ["Ge", "2b", 0.5, 0, 0.5768], ["Ge", "2b", 0.5, 0, 0.8581]], "relaxed_in": "r²SCAN", "starting_structure": "a calculated one from the Open Quantum Materials Database"}, "values": {"sites": {"Y1": {"Vzz_1e21_V_per_m2": 1.95, "asymmetry": 0.18}, "Y2": {"Vzz_1e21_V_per_m2": 2.77, "asymmetry": 0.19}, "Co": {"Vzz_1e21_V_per_m2": 1.07, "asymmetry": 0.82, "isotope": "59Co", "quadrupole_coupling_size_MHz": 10.8, "highest_NQR_line_MHz": 2.15}, "Cu": {"Vzz_1e21_V_per_m2": -0.33, "asymmetry": 0.27, "Vzz_axis": "along b", "isotope": "63Cu", "quadrupole_coupling_size_MHz": 1.73, "highest_NQR_line_MHz": 0.875}, "Ge1": {"Vzz_1e21_V_per_m2": 13.0, "asymmetry": 0.45, "isotope": "73Ge", "quadrupole_coupling_size_MHz": 61.5, "highest_NQR_line_MHz": 10.1}, "Ge2": {"Vzz_1e21_V_per_m2": 7.28, "asymmetry": 0.41, "isotope": "73Ge", "quadrupole_coupling_size_MHz": 34.5, "highest_NQR_line_MHz": 5.67}, "Ge3": {"Vzz_1e21_V_per_m2": 9.36, "asymmetry": 0.25, "isotope": "73Ge", "quadrupole_coupling_size_MHz": 44.4, "highest_NQR_line_MHz": 7.36}, "Ge4": {"Vzz_1e21_V_per_m2": 13.0, "asymmetry": 0.44, "isotope": "73Ge", "quadrupole_coupling_size_MHz": 61.7, "highest_NQR_line_MHz": 10.1}}}, "ground_state": {"method": "r²SCAN", "program": "dft", "energy_above_hull_meV_per_atom": 22, "magnetic_order": "none"}, "notes_on_the_results": {"notes": ["By Löwdin's projections, Cu's d orbitals hold 9.68 electrons, and dxy + dx²−y² − (dxz + dyz)/2 − dz² is −0.02, with z along the axis of Vzz. These counts move charge from anions to cations, so they compare only between sites with like neighbours, and to about 0.03 electron. A positive imbalance makes Vzz more positive, but uneven p orbitals, which aren't counted, often outweigh it.", "At Y1, Y2, Co, Ge1, Ge2, Ge3 and Ge4, a coarser mesh of k-points may change the gradient by up to a quarter, or by 0.04 × 10²¹ V/m² where it is small.", "Where the asymmetry is near 1, Vzz's sign and axis say little."]}, "run_times": {"this_property": ["r²SCAN single point with electric field gradients, 2 runs (8 atoms): 19 s (1,296 k-points) and 53 s (2,750 k-points) on 16 vCPUs (AMD EPYC).", "r²SCAN single point (8 atoms, 576 k-points): 65 s on 4 vCPUs (AMD EPYC).", "Together these used 24 vCPU-minutes."]}}